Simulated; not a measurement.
{"formula": "La3Au2Zn2Si4", "space_group": "Immm", "property": "orbital make-up of the electronic states", "method": {"name": "r²SCAN, with Löwdin's projections of the states", "program": "our DFT code", "known_error": "In our tests on 61 crystals, our DFT code and VASP agreed within 0.05 eV on a centre and 1 point on a share nine times in ten, but another choice of orbitals often changes a share by 10 to 60% of itself, and typically moves a centre by 0.1 eV, or by 0.3 for an early metal's d and 0.7 for a metal's p."}, "notes": ["Our DFT code projects the states on free atoms' orbitals, made orthogonal by Löwdin's method, and our own script averages over energy, so counts and shares are approximate.", "A shell's centre is the mean energy of the middle 80% of its filled states, over all its element's atoms, and its marks are the means around their 10% and 90% points. Its count includes its share of the bonds, so a formally empty shell has one too.", "In our tests against measurement (in arXiv:1505.05245 and arXiv:2007.11150), r²SCAN put the d states of Zn and Cd 1.6 to 3.2 eV too high.", "Energies are from the Fermi level, and states are counted down to −12 eV, or −17 for La 5d, Zn 3d and Si 3p. A shell may have gaps between its marks, so its centre is a mean and needn't be a level. Weight in a distant band can pull a mark far out, and the centre too.", "Densities of states are of both spins, and are converged to about 5%, except beside narrow peaks and in dips. Those at the Fermi level are averaged over about 0.1 eV, so beside a steep edge they take in its tail.", "The rest of the states lies in shells that aren't named, such as most elements' outer s, or in no orbital, as between the atoms. Most metals' empty p shells aren't projected on, so their neighbours' counts and shares take in part of that weight.", "The d shell of La is wide enough to take in part of the neighbours' states, so its weight in the filled states and at the Fermi level can be too high.", "The f shell of La is empty in the free atom, so its count is mixed in from other states, and its weight in the filled states and at the Fermi level depends much on the projection.", "These states are calculated without spin–orbit coupling, which would split Au 5d."], "values": {"filled_shells": {"La 5d": {"electrons_per_atom": 2.2, "centre_eV": -2.76, "lower_mark_eV": -7.7, "upper_mark_eV": -0.4}, "La 4f": {"electrons_per_atom": 0.2, "centre_eV": -2.1, "lower_mark_eV": -6.0, "upper_mark_eV": -0.3}, "Au 5d": {"electrons_per_atom": 9.5, "centre_eV": -5.63, "lower_mark_eV": -6.8, "upper_mark_eV": -4.2}, "Zn 3d": {"electrons_per_atom": 9.9, "centre_eV": -7.94, "lower_mark_eV": -8.3, "upper_mark_eV": -7.6}, "Si 3p": {"electrons_per_atom": 3.3, "centre_eV": -3.11, "lower_mark_eV": -6.7, "upper_mark_eV": -1.0}}, "states_at_the_fermi_level_per_eV_per_atom": 0.4, "mean_states_per_eV_per_atom_in_ranges_from_the_fermi_level": {"−1.5 to 0 eV": 0.41, "−0.3 to 0 eV": 0.31, "0 to 0.3 eV": 0.56, "0 to 1.5 eV": 0.47}, "shares_at_the_fermi_level_percent": {"La 5d": 54, "Si 3p": 19, "La 4f": 5, "Au 5d": 4, "Zn 3d": 1, "the rest": 17}, "states_at_the_fermi_level_per_eV_per_atom_of_its_element": {"La 5d": 0.8, "La 4f": 0.072, "Au 5d": 0.09, "Zn 3d": 0.014, "Si 3p": 0.21}}, "structure": {"cell": {"a": 4.306, "b": 4.311, "c": 25.045}, "sites": [["La", "2a", 0, 0, 0], ["La", "4j", 0.5, 0, 0.3513], ["Au", "4j", 0.5, 0, 0.096], ["Zn", "4i", 0, 0, 0.2498], ["Si", "4i", 0, 0, 0.4522], ["Si", "4j", 0.5, 0, 0.1948]], "relaxed_in": "r²SCAN", "starting_structure": "a calculated one from the Open Quantum Materials Database"}, "ground_state": {"method": "r²SCAN", "program": "our DFT code", "energy_above_hull_meV_per_atom": 3, "magnetic_order": "none"}, "notes_on_the_results": {"notes": ["Within 1.5 eV of the Fermi level the density of states, per eV and atom and averaged over about 0.1 eV, is highest (0.86) at +1.45 eV. Within 1.5 eV of the Fermi level it is lowest (0.16) at +0.75 eV."]}, "run_times": {"this_property": ["Our DFT code, r²SCAN single point with density of states (11 atoms, 9×9×9 k-mesh, 16×16×16 k-mesh for the density of states): 75 s on 16 vCPUs (AMD EPYC)."]}}